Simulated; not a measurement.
{"formula": "Sr3BiP", "space_group": "Pnma", "property": "relaxed structure and formation energy", "method": {"name": "r²SCAN+rVV10", "program": "our DFT code", "known_error": "On compounds with a large volume per atom in our tests, it missed measured formation enthalpies by 0.06 eV per atom and volumes by 1.7% on average. Its competing phases and elements may have used one too. Put on one zero, their energies agreed within 0.13 meV per atom in nine of ten, but about one magnetic run in fifty ended in another state."}, "notes": ["A learned potential took the relaxation's first steps, and DFT finished it. No distortion of lower symmetry was looked for, except any that an order of spins or orbitals brings, so the crystal may be unstable against one.", "The values with spin–orbit coupling rest on a further run, with no atom moved. All the others leave it out. In our tests on six compounds, our DFT code and VASP differed by 0.01 eV per atom on average in the coupling's effect on the formation energy.", "The hull is built from a list of measured and predicted phases of these elements, in the same method. Most of those were relaxed by a learned potential and then loosely by DFT, which in a few left the potential's cell as it was.", "Without spin–orbit coupling, which lowers free atoms of Tl, Pb, Bi and Po, the cohesive energy is too high.", "A label such as Sr1 counts that element's sites, in the structure's order.", "Without spin–orbit coupling, the gap in r²SCAN+rVV10 of a compound of Pb, Bi or Po can be far wider than the real one, as it is in PbTe and Bi₂Te₃.", "With spin–orbit coupling a gap in r²SCAN+rVV10 is usually too narrow, so it needn't be nearer the real one than the gap without."], "structure": {"cell": {"a": 8.311, "b": 11.267, "c": 7.872}, "sites": [["Sr", "4c", 0.043, 0.25, 0.1076], ["Sr", "8d", 0.1959, 0.0546, 0.6923], ["Bi", "4c", 0.4317, 0.25, 0.9802], ["P", "4a", 0, 0, 0]], "relaxed_in": "r²SCAN+rVV10", "before_relaxation": {"source": "a guess, made by putting other elements into another crystal's structure, and relaxing or resizing it with learned potentials", "space_group": "Pnma", "cell": {"a": 8.301, "b": 11.374, "c": 7.954}, "sites": [["Sr", "4c", 0.0391, 0.25, 0.1041], ["Sr", "8d", 0.1957, 0.0532, 0.6939], ["Bi", "4c", 0.4355, 0.25, 0.9822], ["P", "4a", 0, 0, 0]]}}, "values": {"formation_energy_eV_per_atom": -1.222, "energy_above_hull_meV_per_atom": 0, "cohesive_energy_eV_per_atom": 3.61, "band_gap_eV": 1.09, "gap_is_direct": true, "least_direct_gap_eV": 1.09, "density_g_per_cm3": 4.53, "volume_Å3_per_atom": 36.85, "magnetic_order": "none", "formation_energy_with_spin_orbit_eV_per_atom": -1.211, "band_gap_with_spin_orbit_eV": 0.85, "least_direct_gap_with_spin_orbit_eV": 0.85, "dimensions_of_bonding": 3, "is_polar": false, "nearest_neighbours_Å": {"Sr–P": 2.96, "Sr–Bi": 3.37}, "neighbours": {"Sr1": "2 P at 2.96 Å (144° apart) and 2 Bi at 3.37 and 3.38 Å [SrP₂Bi₂, with angles of 92, 104, 123 and 144°]", "Sr2": "2 P at 2.98 and 3.01 Å (146° apart) and 3 Bi (1 at 3.39, 1 at 3.72 and 1 at 3.96 Å)", "Bi": "8 Sr at 3.37 to 3.96 Å [1 more Sr at 4.72 Å]", "P": "6 Sr (2 at 2.96, 2 at 2.98 and 2 at 3.01 Å) [PSr₆ octahedron]"}, "lowest_mixture_of_other_formulas": [{"formula": "Sr5BiP2", "space_group": "I4/mcm", "share_of_atoms": 0.571, "formation_energy_eV_per_atom": -1.216, "structure_is_by_analogy": true}, {"formula": "Sr4Bi3", "space_group": "Pbam", "share_of_atoms": 0.3, "formation_energy_eV_per_atom": -1.121, "structure_is_by_analogy": true}, {"formula": "Sr5P4", "space_group": "Cmce", "share_of_atoms": 0.129, "formation_energy_eV_per_atom": -1.302, "structure_is_by_analogy": true}], "energy_above_that_mixture_meV_per_atom": -23}, "notes_on_the_results": {"notes": ["The formation energy is relative to fcc Sr (ferromagnetic in r²SCAN+rVV10, unlike the real metal; the moments lower it by about 8 meV per atom), rhombohedral Bi and black P (measured enthalpies usually start from red P or else from white P, which lies higher).", "The Sr₄Bi₃ in the mixture lies 22 meV per atom below a measured form, which is in space group I-43d (COD 4344124).", "Learned potentials relaxed some other structures of this formula and put them higher, and DFT didn't calculate them. The nearest are in space groups P2_1/c and Pm-3m, and are estimated to lie about 65 and 115 meV per atom higher.", "The relaxed crystal is itself among the listed phases, one built by analogy with a form of Ca₃BiP.", "No moments survive from a start with parallel spins.", "The band gap is direct, at Γ."]}, "run_times": {"relaxation_and_ground_state": ["The learned potential PET-MAD, first guess at the structure, which DFT may not use (20 atoms): 10 s on 4 vCPUs (Intel Xeon).", "Our DFT code, r²SCAN+rVV10 single point (20 atoms, 18 k-points, spin-polarised): 12 s on 16 vCPUs (AMD EPYC).", "Our DFT code, r²SCAN+rVV10 single point (20 atoms, 8 k-points): 13 s on 4 vCPUs (AMD EPYC).", "Our DFT code, r²SCAN+rVV10 relaxation, 2 runs (20 atoms): 15 s (72 k-points, 2 steps) and 18 s (18 k-points, 5 steps) on 16 vCPUs (AMD EPYC).", "Our DFT code, r²SCAN+rVV10 single point with band energies (20 atoms, 18 k-points, bands at 47 k-points): 18 s on 16 vCPUs (AMD EPYC).", "Our DFT code, r²SCAN+rVV10 single point with band energies (20 atoms, 18 k-points, bands at 4 k-points): 23 s on 4 vCPUs (AMD EPYC).", "Our DFT code, r²SCAN+rVV10+SOC single point with band energies, 2 runs (20 atoms, 8 k-points): 25 s (bands at 12 k-points) and 28 s (with a search for the band edges over many further k-points) on 16 vCPUs (AMD EPYC).", "Together these used 34 vCPU-minutes."]}}